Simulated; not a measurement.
{"formula": "Te", "space_group": "P3_121", "property": "a dopant's or impurity's charge states, levels and formation energy", "of": {"defect": "interstitial As"}, "series": ["Guests between the atoms in Te (P3_121)", "As between the atoms in different crystals"], "results": {"r²SCAN+rVV10": {"method": {"name": "r²SCAN+rVV10 supercell at one k-point, searched from several starting structures in PBEsol, corrected for its size, and set against HSE06's band edges, with the energies of the states that are stable or nearly so from a larger supercell of 117 atoms at four k-points", "program": "VASP 6.6.1 for the supercells and the alignment of the band edges, and our DFT code for the host's permittivities, gap in HSE06 and competing phases, with our own scripts for the search, the relaxations and the size correction", "known_error": "As it's run here, against 10 measured levels of interstitials (all in Si or Ge), this method was 0.08 eV off on average, or 7% of the gap (18% at worst), where guessing mid-gap is 27% off. Any that it didn't find in the gap (2) count as at its edge. That passed our mark. For impurities of all sorts it missed our pass mark in Ge, since it lacked over a fifth of the levels and it often mistook the change from one guest to another: 29 levels were 24% of the gap off on average, and mostly too high. The tests of the method as it's run here weren't blind: the calculation, and our rules for which values count, were refined after results on those cases had been seen, though nothing was fitted to them. Formation energies were checked only for 8 interstitial 3d metals in Si, and were 0.43 eV (16%) from measured ones on average, and mostly too low.", "formation_energies": "They are VASP's, all raised by 0.01 eV, which is our DFT code's difference from it on single points at a charge of +1, each with its own elements. That is because VASP's PAW files here are lighter."}, "values": {"host_band_gap_in_HSE06_eV": 0.61, "stable_charges": [3, 1, 0, -1], "further_charges_may_be_stable": true, "transition_levels": [{"charges": "+3/+1", "above_valence_band_eV": 0.15, "below_conduction_band_eV": 0.46}, {"charges": "+1/0", "above_valence_band_eV": 0.39, "below_conduction_band_eV": 0.22}, {"charges": "0/-1", "above_valence_band_eV": 0.43, "below_conduction_band_eV": 0.18}], "formation_energy_with_fermi_level_at_valence_band_top_eV": {"+3": 1.29, "+2": 1.55, "+1": 1.6, "0": 1.99, "-1": 2.43}, "formation_energy_with_fermi_level_in_mid_gap_eV": 1.9, "growth_for_these_energies": {"favours_the_defect": "most", "chemical_potentials_from_elements_at_0_K_eV": {"As": -0.01}, "in_equilibrium_with": ["solid As₂Te₃ from the Materials Project"]}, "unpaired_electrons": {"+3": 0, "+1": 0, "0": 1, "-1": 0}, "capture_of_a_carrier": {"check_of_the_relaxation_energy": {"method": "r²SCAN+rVV10 in VASP, on its own structures, corrected for each cell's size", "in_the_first_supercell_at_one_k_point_eV": 0.13, "in_117_atoms_with_four_k_points_eV": 0.13}, "charge_before": 3, "captures": "electron", "zero_phonon_line_eV": 0.35, "relaxation_energy_eV": 0.13, "mean_phonon_energy_meV": null, "huang_rhys_factor": null, "classical_barrier_to_nonradiative_capture_eV": 0.1, "emission_peak_if_radiative_eV": 0.23, "emission_width_at_300_K_eV": null}}, "bader_charges": {"method": "Bader's partition of r²SCAN+rVV10's density in our DFT code, on VASP's structures and spins, in units of e. They are usually much smaller than formal charges.", "by_the_cell's_charge": {"+3": {"guest": 0.17, "nearest_neighbours": [{"element": "Te", "count": 5, "mean_charge": 0.03, "in_the_perfect_crystal": 0.0}]}, "+1": {"guest": 0.03, "nearest_neighbours": [{"element": "Te", "count": 4, "mean_charge": 0.01, "in_the_perfect_crystal": 0.0}]}, "0": {"guest": -0.01, "nearest_neighbours": [{"element": "Te", "count": 4, "mean_charge": -0.02, "in_the_perfect_crystal": 0.0}]}, "−1": {"guest": -0.04, "nearest_neighbours": [{"element": "Te", "count": 3, "mean_charge": -0.04, "in_the_perfect_crystal": 0.0}]}}}, "second_code": {"method": "Our DFT code repeated the stable states in r²SCAN+rVV10 as single points on VASP's structures and spins, with its own PAW files and its own energies of the elements. It then searched each for a lower electronic state, with the spin free and the atoms held. The structures, the band edges, any change in a larger supercell and any hydrogen-like estimate are taken from the first calculation, so those aren't checked.", "levels_above_valence_band": {"(+3/+1)": {"VASP_eV": 0.15, "dft_eV": 0.16, "difference_as_percent_of_the_gap": 0.7}, "(+1/0)": {"VASP_eV": 0.39, "dft_eV": 0.42, "difference_as_percent_of_the_gap": 3.6}, "(0/−1)": {"VASP_eV": 0.43, "dft_eV": 0.45, "difference_as_percent_of_the_gap": 1.6}}, "formation_energy_from_the_elements_in_mid_gap": {"VASP_eV": 1.88, "dft_eV": 1.89, "difference_as_percent": 0.3}, "search_by_charge": {"+3": "It found no state more than 0.05 eV lower.", "+1": "It found no state more than 0.05 eV lower.", "0": "It found no state more than 0.05 eV lower.", "−1": "It found no state more than 0.05 eV lower."}}}, "HSE06": {"method": {"name": "HSE06 supercell at one k-point, with the atoms relaxed from where r²SCAN+rVV10 left them after a search in PBEsol, and corrected for its size, with r²SCAN+rVV10's changes of energy in a larger supercell of 117 atoms at four k-points", "program": "Our DFT code, after the semilocal runs in VASP 6.6.1, with our own scripts for the search, the relaxations and the size correction", "known_error": "As it's run here, against 9 measured levels of interstitials (all in Si or Ge), this method was 0.13 eV off on average, or 12% of the gap (28% at worst), where guessing mid-gap is 26% off. Any that it didn't find in the gap (2) count as at its edge. That missed our pass mark, since it lacked over a fifth of the levels. It gave no value for 1 more. For impurities of all sorts it missed our pass mark in Ge, since it lacked over a fifth of the levels and it often mistook the change from one guest to another: 30 levels were 24% of the gap off on average, and mostly too high. The tests of the method as it's run here weren't blind: the calculation, and our rules for which values count, were refined after results on those cases had been seen, though nothing was fitted to them."}, "values": {"host_band_gap_eV": 0.61, "stable_charges": [3, 1, 0, -1], "further_charges_may_be_stable": true, "transition_levels": [{"charges": "+3/+1", "above_valence_band_eV": 0.07, "below_conduction_band_eV": 0.55}, {"charges": "+1/0", "above_valence_band_eV": 0.38, "below_conduction_band_eV": 0.24}, {"charges": "0/-1", "above_valence_band_eV": 0.43, "below_conduction_band_eV": 0.18}]}}, "DD-RSH-CAM": {"method": {"name": "DD-RSH-CAM supercell at one k-point, with the atoms relaxed from where r²SCAN+rVV10 left them after a search in PBEsol, and corrected for its size, with r²SCAN+rVV10's changes of energy in a larger supercell of 117 atoms at four k-points", "program": "Our DFT code, after the semilocal runs in VASP 6.6.1, with our own scripts for the search, the relaxations and the size correction", "known_error": "As it's run here, against 9 measured levels of interstitials (all in Si or Ge), this method was 0.23 eV off on average, or 20% of the gap (54% at worst), and mostly too high, where guessing mid-gap is 26% off. Any that it didn't find in the gap (2) count as at its edge. That missed our pass mark, since it lacked over a fifth of the levels. It gave no value for 1 more. For impurities of all sorts it missed our pass mark in Ge, since it lacked over a fifth of the levels and it often mistook the change from one guest to another: 30 levels were 23% of the gap off on average, and mostly too high. The tests of the method as it's run here weren't blind: the calculation, and our rules for which values count, were refined after results on those cases had been seen, though nothing was fitted to them."}, "values": {"host_band_gap_eV": 0.41, "stable_charges": [3, 1, 0, -1], "further_charges_may_be_stable": true, "transition_levels": [{"charges": "+3/+1", "above_valence_band_eV": 0.0, "below_conduction_band_eV": 0.41}, {"charges": "+1/0", "above_valence_band_eV": 0.27, "below_conduction_band_eV": 0.14}, {"charges": "0/-1", "above_valence_band_eV": 0.29, "below_conduction_band_eV": 0.12}]}}}, "formation_energy_from_the_elements_in_mid_gap": {"about": "The guest comes from its element at 0 K, and any atom that it replaces returns to its own, so no compound limits their chemical potentials. The Fermi level is in the middle of HSE06's gap, and each method has its own lowest charge there. The elements have r²SCAN's structures and magnetic orders in each method, but for weak moments and moves worth under 0.05 eV, and any change that r²SCAN found in a larger supercell is added in each. Unless it's noted otherwise, the r²SCAN and rev-vdW-DF2 values are VASP's, shifted by our DFT code's difference from it on single points in r²SCAN. The HSE06 value comes from the same code and supercells as its levels, with no dispersion forces. The rev-vdW-DF2 value comes from single points in VASP on r²SCAN's structures and spins, at each charge within 0.5 eV of the lowest in r²SCAN. HSE06's and rev-vdW-DF2's formation energies haven't been checked against measurements.", "r²SCAN+rVV10": {"program": "VASP, shifted towards our DFT code", "charge": 1, "energy_eV": 1.89}, "HSE06": {"program": "our DFT code", "charge": 1, "energy_eV": 2.07, "by_charge_with_fermi_level_at_valence_band_top_eV": {"+3": 1.63, "+1": 1.76, "0": 2.14, "−1": 2.57}}, "rev-vdW-DF2": {"program": "VASP, shifted towards our DFT code", "charge": 1, "energy_eV": 1.56}, "agreement": {"on_the_sign": "they agree", "spread_eV": 0.51, "spread_as_percent_of_the_mean_size": 28}}, "explaining_quantities": {"about": "These are for the first supercell, and the charges that came out stable, except those whose energy is only an estimate. Each functional relaxes from the last one's structure, and stops once it's predicted to gain under 8 meV more (16 in r²SCAN, after its first step), so distances may be a few hundredths of an Å off its own minimum, or still the last one's. One k-point can split bonds that should be equal, by as much as 6% for a soft centre in a narrow gap, and so a splitting of that size doesn't show a real distortion. A guest's move off its site may be false too. Orbitals are Kohn–Sham ones at the supercell's one k-point, which misses the band edges, and count from that functional's own valence-band top with no correction for the cell's charge, so they aren't transition levels. The nearest atoms needn't all be bonded.", "host_band_edges_on_r²SCAN+rVV10's_structure_with_the_mean_potentials_aligned": {"r²SCAN+rVV10": {"valence_band_top_eV": 0.0, "conduction_band_bottom_eV": 0.29}, "HSE06": {"valence_band_top_eV": -0.22, "conduction_band_bottom_eV": 0.39}}, "host_static_permittivity_in_r²SCAN_principal_values": [36.9, 36.9, 52.2], "r²SCAN+rVV10": {"moments_and_shares": "within VASP's atomic spheres", "by_charge": {"+3": {"nearest_atoms_Å": {"Te": [2.62, 2.79, 2.82, 2.93, 3.14]}, "largest_move_of_a_host_atom_Å": 0.59, "the_cell's_moment_μB": 0, "highest_filled_orbital": {"eV": -0.32, "percent_on_the_guest": 0}, "lowest_empty_orbital": {"eV": 0.28, "percent_on_the_guest": 11}}, "+1": {"nearest_atoms_Å": {"Te": [2.55, 2.66, 2.77, 3.11]}, "largest_move_of_a_host_atom_Å": 1.11, "the_cell's_moment_μB": 0, "highest_filled_orbital": {"eV": -0.26, "percent_on_the_guest": 3}, "lowest_empty_orbital": {"eV": 0.35, "percent_on_the_guest": 13}}, "0": {"nearest_atoms_Å": {"Te": [2.55, 2.65, 2.96, 2.98]}, "largest_move_of_a_host_atom_Å": 1.06, "the_cell's_moment_μB": 1, "moment_on_the_guest_μB": 0.12, "highest_filled_orbital": {"eV": 0.08, "percent_on_the_guest": 14}, "lowest_empty_orbital": {"eV": 0.28, "percent_on_the_guest": 12}}, "-1": {"nearest_atoms_Å": {"Te": [2.55, 2.62, 2.83, 3.2]}, "largest_move_of_a_host_atom_Å": 0.99, "the_cell's_moment_μB": 0, "highest_filled_orbital": {"eV": -0.01, "percent_on_the_guest": 11}, "lowest_empty_orbital": {"eV": 0.62, "percent_on_the_guest": 1}}}}, "HSE06": {"moments_and_shares": "Hirshfeld's and Voronoi's, in our DFT code", "by_charge": {"+3": {"nearest_atoms_Å": {"Te": [2.61, 2.74, 2.82, 2.94, 3.18]}, "largest_move_of_a_host_atom_Å": 0.58, "the_cell's_moment_μB": 0, "highest_filled_orbital": {"eV": -0.33, "percent_on_the_guest": 0}, "lowest_empty_orbital": {"eV": 0.61, "percent_on_the_guest": 13}}, "+1": {"nearest_atoms_Å": {"Te": [2.55, 2.62, 2.73, 3.15]}, "largest_move_of_a_host_atom_Å": 1.17, "the_cell's_moment_μB": 0, "highest_filled_orbital": {"eV": -0.25, "percent_on_the_guest": 3}, "lowest_empty_orbital": {"eV": 0.75, "percent_on_the_guest": 14}}, "0": {"nearest_atoms_Å": {"Te": [2.53, 2.58, 3.02, 3.12]}, "largest_move_of_a_host_atom_Å": 1.08, "the_cell's_moment_μB": 1, "moment_on_the_guest_μB": 0.32, "highest_filled_orbital": {"eV": 0.1, "percent_on_the_guest": 19}, "lowest_empty_orbital": {"eV": 0.66, "percent_on_the_guest": 21}}, "-1": {"nearest_atoms_Å": {"Te": [2.55, 2.58, 2.77, 3.32]}, "largest_move_of_a_host_atom_Å": 1.04, "the_cell's_moment_μB": 0, "highest_filled_orbital": {"eV": 0.05, "percent_on_the_guest": 13}, "lowest_empty_orbital": {"eV": 1.12, "percent_on_the_guest": 1}}}}, "DD-RSH-CAM": {"moments_and_shares": "Hirshfeld's and Voronoi's, in our DFT code", "by_charge": {"+3": {"nearest_atoms_Å": {"Te": [2.63, 2.78, 2.83, 2.94, 3.16]}, "largest_move_of_a_host_atom_Å": 0.6, "the_cell's_moment_μB": 0, "highest_filled_orbital": {"eV": -0.33, "percent_on_the_guest": 0}, "lowest_empty_orbital": {"eV": 0.43, "percent_on_the_guest": 11}}, "+1": {"nearest_atoms_Å": {"Te": [2.57, 2.65, 2.77, 3.12]}, "largest_move_of_a_host_atom_Å": 1.15, "the_cell's_moment_μB": 0, "highest_filled_orbital": {"eV": -0.25, "percent_on_the_guest": 3}, "lowest_empty_orbital": {"eV": 0.52, "percent_on_the_guest": 13}}, "0": {"nearest_atoms_Å": {"Te": [2.56, 2.62, 2.99, 3.02]}, "largest_move_of_a_host_atom_Å": 1.08, "the_cell's_moment_μB": 1, "moment_on_the_guest_μB": 0.23, "highest_filled_orbital": {"eV": 0.11, "percent_on_the_guest": 16}, "lowest_empty_orbital": {"eV": 0.43, "percent_on_the_guest": 16}}, "-1": {"nearest_atoms_Å": {"Te": [2.56, 2.6, 2.81, 3.26]}, "largest_move_of_a_host_atom_Å": 1.02, "the_cell's_moment_μB": 0, "highest_filled_orbital": {"eV": 0.0, "percent_on_the_guest": 11}, "lowest_empty_orbital": {"eV": 0.82, "percent_on_the_guest": 1}}}}}, "structure": {"host": {"relaxed_in": "r²SCAN+rVV10", "relaxed_by": "our DFT code", "cell": {"a": 4.472, "c": 5.946}, "sites": [["Te", "3a", 0.2642, 0, "1/3"]], "starting_structure": "a measured one from the Crystallography Open Database"}, "defect_in_r²SCAN+rVV10": {"supercell_vectors_Å": [[-13.417, 0.0, 0.0], [-6.708, -11.619, 0.0], [-6.708, 3.873, 11.891]], "the_16_nearest_atoms_from_the_guest_by_charge_Å": {"+3": [["Te", -0.21, -2.5, -0.76], ["Te", -2.41, -0.01, 1.4], ["Te", 2.4, -0.14, 1.48], ["Te", -0.8, 1.06, -2.61], ["Te", 2.39, 1.95, -0.59], ["Te", -2.59, 2.26, -0.67], ["Te", -0.62, 0.98, 3.47], ["Te", -0.13, 3.73, 1.38], ["Te", 1.92, -3.12, -2.73], ["Te", -0.11, -4.31, 1.62], ["Te", 1.68, -2.96, 3.4], ["Te", 4.41, -1.99, -0.6], ["Te", 4.08, 0.87, -2.57], ["Te", -2.96, -3.03, -2.65], ["Te", 2.17, -0.11, -4.51], ["Te", -4.61, -1.96, -0.63]], "+1": [["Te", -0.09, 2.3, 1.1], ["Te", -2.15, 0.02, -1.56], ["Te", 2.41, 0.31, -1.33], ["Te", 0.3, -1.69, 2.59], ["Te", 2.09, -2.73, 0.63], ["Te", -2.58, -2.6, 0.57], ["Te", 0.22, -1.58, -3.42], ["Te", 0.21, -3.69, -1.36], ["Te", -2.4, 2.55, 2.7], ["Te", -2.0, 2.28, -3.34], ["Te", 0.2, 4.3, -1.39], ["Te", 2.8, 2.41, 2.77], ["Te", 4.4, 1.39, 0.79], ["Te", 2.44, 2.44, -3.41], ["Te", -4.74, 1.3, 0.57], ["Te", -2.09, 0.34, 4.53]], "0": [["Te", -0.04, 2.32, 1.04], ["Te", -2.17, 0.02, -1.52], ["Te", 2.56, 0.5, -1.39], ["Te", 0.26, -1.61, 2.49], ["Te", 2.12, -2.65, 0.59], ["Te", -2.52, -2.59, 0.53], ["Te", 0.27, -1.46, -3.45], ["Te", 0.27, -3.62, -1.41], ["Te", -2.31, 2.65, 2.68], ["Te", -1.93, 2.28, -3.33], ["Te", 0.25, 4.32, -1.44], ["Te", 2.88, 2.5, 2.7], ["Te", 4.49, 1.48, 0.69], ["Te", -4.66, 1.39, 0.56], ["Te", -2.03, 0.43, 4.49], ["Te", 2.6, 2.54, -3.47]], "-1": [["Te", -0.03, 2.29, 1.13], ["Te", -2.27, -0.1, -1.3], ["Te", 0.18, -1.47, 2.42], ["Te", 2.86, 0.59, -1.3], ["Te", 2.15, -2.59, 0.67], ["Te", 0.33, -1.39, -3.33], ["Te", -2.52, -2.68, 0.66], ["Te", 0.34, -3.57, -1.33], ["Te", -1.94, 2.19, -3.18], ["Te", 0.2, 4.23, -1.33], ["Te", -2.26, 2.69, 2.82], ["Te", 2.98, 2.52, 2.76], ["Te", -4.56, 1.42, 0.72], ["Te", 4.67, 1.52, 0.76], ["Te", 2.71, 2.6, -3.33], ["Te", -2.01, 0.44, 4.6]]}}}, "notes": {"on all the methods": ["Charges from +3 to −3 were calculated, in a supercell of 54 atoms whose images lie 13.4 Å apart. There, at one mean-value k-point, away from Γ, VASP relaxed 81 defect structures with PBEsol, and then, with r²SCAN+rVV10, the best at each charge that the defect held. A relaxation stops, often at its first step in the second functional, once it is predicted to gain under 4 meV more in the first or 8 meV in the second (16 after its first step), and that gain is counted. One that runs out of steps may have up to 50 meV left. The size correction (after Kumagai and Oba) uses a static permittivity of 37 to 52 by axis. Across a direct gap of only 0.37 eV that permittivity may be too large, and so the correction too small. It may also be unconverged. Of the structures in PBEsol, 60 began from random places, at charges of +3, +2, +1, 0 and −1, and one of these came to no usable end. Where PBEsol left other forms near the best there, the lowest few were relaxed in r²SCAN+rVV10 too. Last, two in PBEsol began from the best structure of a nearby charge. That stage found no clearly lower state that is counted. Since the first supercell's size can decide between close structures, two more of them, at charges of +1 and −1, were relaxed in r²SCAN+rVV10 in a larger one too. No clearly lower state came of that.", "Only its likeliest places and some random ones were calculated, so a lower one may have been missed.", "A guest that takes a host atom's site, and leaves that atom between the others, can count as this defect too, but the search often misses such forms. The values aren't compared with those of the two as separate defects, which may cost less.", "Only the nearest neighbours are listed, so longer bonds may be left out.", "Every value leaves out spin–orbit coupling, which in r²SCAN+rVV10 narrows the host's gap by 0.18 eV (56%).", "The host was relaxed with its symmetry kept. On a coarser k-mesh that both codes took, VASP's gap with the supercell's PAW files differs from our DFT code's in HSE06 by −0.056 eV (−9.1%), and in DD-RSH-CAM by −0.037 eV (−9.0%). The conduction-band bottom is set by our DFT code's gap, so depths below it from VASP's cells would change by as much against VASP's own.", "DD-RSH-CAM's share of exact exchange comes from the electronic permittivity in r²SCAN, and wasn't made self-consistent. Fitted to the screening in the random-phase approximation on r²SCAN's bands, its inverse range is 1.17 Å⁻¹.", "Spin–orbit coupling closes the host's gap in r²SCAN, or nearly does, and may invert its bands, so that gap's change may understate how far the edges move.", "The search can still miss a lower structure. In 91 settled defects of a random sample, twelve further random starting structures at each charge that they held lowered the least energy at some Fermi level by over 0.1 eV in 11, in r²SCAN's first supercell. The median of those falls was 0.4 eV (17% of the gap), and the largest 1.9 eV. Counting unstable charges too, 27 of 424 states fell by over 0.1 eV. This record's values include no such further random structures.", "To scale any error here, 0.1 eV is 16% of this crystal's gap in HSE06. The tests and other runs of ours that the methods' notes cite mostly used earlier builds of the programs."], "on r²SCAN+rVV10": ["Aligned by the mean electrostatic potential, HSE06's valence-band top lies 0.22 eV below r²SCAN+rVV10's, and its conduction-band bottom 0.10 eV above r²SCAN+rVV10's, whose gap is 0.29 eV with the supercell's settings. Unless it is said below, a deep level stays put while those edges move, so its depth changes by that edge's shift.", "With r²SCAN+rVV10, VASP also relaxed the states that are stable or nearly so in a larger supercell, of 117 atoms whose images lie 17.2 Å apart, and corrected them likewise. That changed their energies by +0.07 eV at +3, +0.08 eV at +2, +0.13 eV at +1, +0.12 eV at 0 and +0.21 eV at −1. In that cell they and the perfect crystal were last relaxed with four k-points in place of one, which by itself changed their energies by up to 0.04 eV. The results include those changes, while the structures and the relaxation that follows a capture are the first cell's. Any other charge takes the change of the nearest one that was repeated. Counting from the valence-band top, the first cell alone gave (+3/+1) at 0.13 eV; (+1/−1) at 0.38 eV. A still larger cell might move the formation energy by up to as much again, either way.", "The level (+3/+1) takes more than one electron at once (negative U), and there the charge +2 lies 0.10 eV higher.", "At a charge of −1, it has 3 Te at 2.55 to 2.83 Å, and one Te atom has moved 1.0 Å away from it. At a charge of 0, with one unpaired electron and 44% of the atoms' spin on one As and two Te, it has 4 Te at 2.55 to 2.98 Å, and one Te atom has moved 1.1 Å away from it. At a charge of +1, it has 4 Te at 2.55 to 3.11 Å, and one Te atom has moved 1.1 Å away from it. At a charge of +3, it has 5 Te at 2.62 to 3.14 Å.", "From its element at 0 K, whatever else that would form, it costs 0.01 eV less.", "At a charge of +3 the defect can capture an electron from the conduction-band bottom, which frees 0.35 eV. The atoms then move, by 5.1 amu^½ Å in mass-weighted distance, and give 0.13 eV to phonons, so the emission peaks at 0.23 eV. The two states' parabolas cross 0.10 eV up, which is the classical barrier to capture without light. Any error in HSE06's gap passes into these energies. This capture is at the level (+3/+2), 0.26 eV above the valence-band top and 0.35 eV below the conduction-band bottom. That isn't among the levels above, since the state at a charge of +2 misses being stable by 0.10 eV where it comes nearest. In that state, with one unpaired electron and 48% of the atoms' spin on two Te and one As, it has 4 Te at 2.60 to 2.94 Å, and one Te atom has moved 0.8 Å away from it. With the atoms held, the captured electron's level lies near its band as the supercell's own run has that, which needn't be at the edge from which these energies count. So it may be mixed with that band's states, which would weaken the forces, and the phonons' energy, the Huang–Rhys factor and any emission's width aren't settled. In our tests of an earlier version of this method in GaN, emission peaks were 0.15 to 0.9 eV too low, or 4 to 26% of its gap.", "That near the valence-band top, and at so high a charge, (+3/+1) may not lie in the gap at all, given the error of the correction for the cell's size. The search stops at a charge of +3, though the defect may have more electrons to lose. So a level may be missing, and the formation energy too high where the Fermi level is low.", "The level (+3/+1) lies inside r²SCAN's own valence band, and would leave the gap if it moved with that edge to HSE06's. The charge 0 is stable by only 0.02 eV, which is within this method's error, so it may not be stable at all.", "The chemical potentials rest on energies at 0 K in r²SCAN+rVV10, by our DFT code, of the elements, the host and any competing phases, each relaxed within its symmetry and searched for lower magnetic states in small cells. Those phases were picked from lists of known and predicted crystals by earlier calculations and learned potentials' estimates, so one may have been missed. Unmeasured cells that seem to be only the host with a little of the guest weren't counted."], "on HSE06": ["Our DFT code then relaxed the perfect cell and five of the defect's structures in HSE06, on the same lattice but without dispersion forces. The perfect cell's atoms moved by up to 0.03 Å, which gained 0.22 eV, and the defect's structures were given the same moves beforehand. The valence-band top and the gap of 0.61 eV are HSE06's by our DFT code for the crystal's own cell, whose atoms were relaxed likewise, but on a k-mesh and with its symmetry kept. That hardly changed the gap.", "At each structure's end our DFT code searched for a lower electronic state, with the net spin free. The atoms were held in that search, so it can miss a state that is lower only once they have moved. For the states that count it found none more than 0.03 eV lower.", "With r²SCAN+rVV10, VASP also relaxed the states that are stable or nearly so in a larger supercell, of 117 atoms whose images lie 17.2 Å apart, and corrected them likewise. That changed their energies by +0.07 eV at +3, +0.08 eV at +2, +0.13 eV at +1, +0.12 eV at 0 and +0.21 eV at −1. In that cell they and the perfect crystal were last relaxed with four k-points in place of one, which by itself changed their energies by up to 0.04 eV. HSE06 wasn't run in that cell, and its energies at those charges are given the same changes. Any other charge takes the change of the nearest one that was repeated.", "As the Fermi level rises through the gap, the defect's charge goes from +3 to +1, then 0, then −1. (+3/+1) lies 0.07 eV above the valence-band top and 0.55 eV below the conduction-band bottom. It takes more than one electron at once (negative U), and there the charge +2 lies 0.15 eV higher. (+1/0) lies 0.38 eV above the valence-band top and 0.24 eV below the conduction-band bottom. (0/−1) lies 0.43 eV above the valence-band top and 0.18 eV below the conduction-band bottom.", "Counting from the valence-band top, the study from r²SCAN+rVV10's energies, in the same gap, has (+3/+1) at 0.16 eV; (+1/0) at 0.39 eV; (0/−1) at 0.44 eV.", "At a charge of −1, it has 3 Te at 2.55 to 2.77 Å, and one Te atom has moved 1.0 Å away from it. At a charge of 0, with one unpaired electron and 32% of the atoms' spin on one As, it has 3 Te at 2.53 to 3.02 Å, and one Te atom has moved 1.1 Å away from it. At a charge of +1, it has 3 Te at 2.55 to 2.73 Å, and one Te atom has moved 1.2 Å away from it. At a charge of +3, it has 5 Te at 2.61 to 3.18 Å.", "The defect's own relaxation in HSE06 gained 0.04 eV at +3, 0.06 eV at +2, 0.06 eV at +1, 0.12 eV at 0 and 0.11 eV at −1.", "At a charge of 0 the defect can capture a hole from the valence-band top, which frees 0.38 eV. The atoms then move, by 6.5 amu^½ Å in mass-weighted distance, and give 0.24 eV to phonons, so the emission peaks at 0.14 eV. By the forces that set off that motion, the phonons' mean energy is 9 meV, and so the Huang–Rhys factor is 28. That makes the band 0.11 eV wide at half its height in the cold, and 0.26 eV at 300 K. The two states' parabolas cross 0.02 eV up, which is the classical barrier to capture without light. Any error in HSE06's gap passes into these energies. Stiff modes rule the phonons' mean energy, so the Huang–Rhys factor is a lower bound. By these energies so much of what the capture frees goes to phonons that it would hardly give light, so its peak and width are only for information. This hybrid's light, as it's calculated here, wasn't checked against measurement.", "That near the valence-band top, and at so high a charge, (+3/+1) may not lie in the gap at all, given the error of the correction for the cell's size. The search stops at a charge of +3, though the defect may have more electrons to lose. So a level may be missing where the Fermi level is low.", "The charge 0 is stable by only 0.02 eV, which is within this method's error, so it may not be stable at all."], "on DD-RSH-CAM": ["Our DFT code then relaxed the perfect cell and five of the defect's structures in DD-RSH-CAM, on the same lattice but without dispersion forces. The perfect cell's atoms moved by up to 0.01 Å, which gained 0.02 eV, and the defect's structures were given the same moves beforehand. The valence-band top and the gap of 0.41 eV are DD-RSH-CAM's by our DFT code for the crystal's own cell, whose atoms were relaxed likewise, but on a k-mesh and with its symmetry kept. That hardly changed the gap. DD-RSH-CAM's share of exact exchange falls from 100% at short range to 3% at long range, which is the inverse of the crystal's electronic permittivity, and is half way between at 0.4 Å.", "At each structure's end our DFT code searched for a lower electronic state, with the net spin free. The atoms were held in that search, so it can miss a state that is lower only once they have moved. For the states that count it found none more than 0.03 eV lower.", "With r²SCAN+rVV10, VASP also relaxed the states that are stable or nearly so in a larger supercell, of 117 atoms whose images lie 17.2 Å apart, and corrected them likewise. That changed their energies by +0.07 eV at +3, +0.08 eV at +2, +0.13 eV at +1, +0.12 eV at 0 and +0.21 eV at −1. In that cell they and the perfect crystal were last relaxed with four k-points in place of one, which by itself changed their energies by up to 0.04 eV. DD-RSH-CAM wasn't run in that cell, and its energies at those charges are given the same changes. Any other charge takes the change of the nearest one that was repeated.", "As the Fermi level rises through the gap, the defect's charge goes from +3 to +1, then 0, then −1. (+3/+1) lies 0.00 eV above the valence-band top and 0.41 eV below the conduction-band bottom. It takes more than one electron at once (negative U), and there the charge +2 lies 0.13 eV higher. (+1/0) lies 0.27 eV above the valence-band top and 0.14 eV below the conduction-band bottom. (0/−1) lies 0.29 eV above the valence-band top and 0.12 eV below the conduction-band bottom.", "Counting from the valence-band top, the study from r²SCAN+rVV10's energies, in HSE06's gap of 0.6 eV, has (+3/+1) at 0.16 eV; (+1/0) at 0.39 eV; (0/−1) at 0.44 eV. That puts (+3/+1) 0.46 eV, (+1/0) 0.22 eV and (0/−1) 0.18 eV below HSE06's conduction-band bottom.", "At a charge of −1, it has 3 Te at 2.56 to 2.81 Å, and one Te atom has moved 1.0 Å away from it. At a charge of 0, with one unpaired electron and 35% of the atoms' spin on one As and one Te, it has 4 Te at 2.56 to 3.02 Å, and one Te atom has moved 1.1 Å away from it. At a charge of +1, it has 4 Te at 2.57 to 3.12 Å, and one Te atom has moved 1.1 Å away from it. At a charge of +3, it has 5 Te at 2.63 to 3.16 Å.", "The defect's own relaxation in DD-RSH-CAM gained 0.01 eV at +3, 0.02 eV at +2, 0.02 eV at +1, 0.04 eV at 0 and 0.04 eV at −1.", "That near the valence-band top, and at so high a charge, (+3/+1) may not lie in the gap at all, given the error of the correction for the cell's size. The search stops at a charge of +3, though the defect may have more electrons to lose. So a level may be missing where the Fermi level is low.", "The charge 0 is stable by only 0.01 eV, which is within this method's error, so it may not be stable at all."]}, "run_times": ["HSE06 single point, with a search for lower states, in our DFT code, 2 runs (54 to 55 atoms): 168 to 252 s each on 8 vCPUs (AMD EPYC).", "HSE06 relaxation, with a search for lower states, in our DFT code, 6 runs (54 to 55 atoms): 160 to 1,839 s each on 8 vCPUs (AMD EPYC, Intel Xeon).", "HSE06 band edges of the host in our DFT code (3 atoms): 9 s on 16 vCPUs (AMD EPYC).", "HSE06 relaxation of the host's own cell in our DFT code (3 atoms): 12 s on 8 vCPUs (AMD EPYC).", "HSE06 band edges of the host in our DFT code (3 atoms): 63 s on 8 vCPUs (Intel Xeon).", "DD-RSH-CAM single point, with a search for lower states, in our DFT code (54 atoms): 243 s on 8 vCPUs (AMD EPYC).", "DD-RSH-CAM relaxation, with a search for lower states, in our DFT code, 6 runs (54 to 55 atoms): 185 to 4,637 s each on 8 vCPUs (AMD EPYC, Intel Xeon).", "DD-RSH-CAM band edges of the host in our DFT code (3 atoms): 8 s on 16 vCPUs (AMD EPYC).", "DD-RSH-CAM relaxation of the host's own cell in our DFT code (3 atoms): 31 s on 8 vCPUs (Intel Xeon).", "DD-RSH-CAM band edges of the host in our DFT code (3 atoms): 37 s on 8 vCPUs (AMD EPYC).", "HSE06 single point of a reference in our DFT code (2 atoms): 28 s on 8 vCPUs (AMD EPYC).", "r²SCAN+rVV10 single point, with a search for lower states, in our DFT code, 5 runs (54 to 55 atoms): 70 to 634 s each on 8 vCPUs (AMD EPYC, Intel Xeon).", "r²SCAN+rVV10 single point of a reference in our DFT code (2 atoms): 8 s on 8 vCPUs (Intel Xeon)."]}